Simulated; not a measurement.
{"formula": "Sb2Se3", "space_group": "R-3m", "property": "effective masses", "method": {"name": "r²SCAN+rVV10 without spin–orbit coupling or phonons, as the bare bands' conductivity masses, averaged over each edge's carriers at 300 K", "program": "The DFT code and BoltzTraP2 26.3.1"}, "notes": ["A carrier's mass is the harmonic mean over directions.", "The distance to the next band is the least at one k-point, among the states within 0.1 eV of the edge.", "A density-of-states mass gives the effective density of states at 300 K, and can lie under the conductivity mass where a band isn't parabolic.", "Spin–orbit coupling on its heavy atoms can change the masses markedly.", "The remaining notes are on the crystal's structure and ground state.", "With spin–orbit coupling a gap in r²SCAN+rVV10 is usually too narrow, so it needn't be nearer the real one than the gap without."], "caution": "Some of these results are doubtful; see the notes after them.", "structure": {"cell": {"a": 4.03, "c": 28.992}, "sites": [["Sb", "6c", 0, 0, 0.3981], ["Se", "3a", 0, 0, 0], ["Se", "6c", 0, 0, 0.2153]], "relaxed_in": "r²SCAN+rVV10", "starting_structure": "a calculated one from the Open Quantum Materials Database"}, "values": {"electron_mass_mₑ": 0.15, "electron_masses_by_direction_mₑ": {"in the ab plane": 0.14, "along c": 0.21}, "electron_density_of_states_mass_mₑ": 0.14, "effective_density_of_conduction_states_at_300_K_per_cm3": 1.3e+18, "conduction_bottom_at": "Γ", "distance_to_the_next_conduction_band_eV": 0.75, "hole_mass_mₑ": 0.22, "hole_masses_by_direction_mₑ": {"in the ab plane": 0.25, "along c": 0.19}, "hole_density_of_states_mass_mₑ": 0.2, "effective_density_of_valence_states_at_300_K_per_cm3": 2.3e+18, "valence_top_at": "Γ", "distance_to_the_next_valence_band_eV": 1.58}, "measured": ["Measured on Sb2Se3 (Pnma): electron mass 2.2 m_e."], "ground_state": {"method": "r²SCAN+rVV10", "program": "dft", "energy_above_hull_meV_per_atom": 17, "magnetic_order": "none"}, "notes_on_the_results": {"notes": ["Spin–orbit coupling may invert these bands, which would make these masses false.", "The remaining notes are on the crystal's structure and ground state.", "The crystal lies 17 meV per atom above another structure of this formula, a measured one (COD 1537807) in space group Pnma, whose strongest bonds, judged by their lengths, form chains.", "In r²SCAN+rVV10, a gap as narrow as this crystal's is often half the real one, or less."], "on_the_method": {"known_error": "Spin–orbit coupling takes much of this crystal's gap, so these masses can be far off, which our tests don't cover."}}, "run_times": {"this_property": ["r²SCAN+rVV10 single point with band energies, 3 runs (5 atoms, 200 k-points): from 8 s (bands at 109 k-points) to 10 s (bands at 167 k-points) on 4 vCPUs (AMD EPYC), summing to 27 s.", "r²SCAN+rVV10 single point with band energies, 3 runs (5 atoms, 200 k-points): from 5 s to 6 s (both of those: bands at 320 k-points) on 16 vCPUs, summing to 17 s.", "BoltzTraP2, band interpolation and Boltzmann transport (5 atoms, 2 bands, 552 irreducible k-points): 23 s on 4 vCPUs (Intel Xeon).", "Together these used 7.9 vCPU-minutes."]}}